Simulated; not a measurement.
{"formula": "Sc4PtAgAu2", "space_group": "R-3m", "property": "electric field gradients and quadrupole couplings", "method": {"name": "r²SCAN", "program": "dft", "known_error": "These runs use's own PAW data, which differ from the ground state's."}, "notes": ["The gradients are for atoms at rest. Vzz is the tensor's principal value of largest size. A coupling is the size of eQVzz/h, for the isotope's tabulated quadrupole moment Q (Stone, IAEA, INDC(NDS)-0833, 2021). A site's number counts its element's sites in the structure's order.", "Spin–orbit coupling is left out, which can move the gradients at and beside Pt and Au. In our tests it moved some heavy elements' by next to nothing, and Bi's in Bi₂Se₃ by over half.", "We haven't compared a gradient at Pt with measurement, so the known error doesn't cover it."], "caution": "Some of these results are doubtful; see the notes after them.", "structure": {"cell": {"a": 4.756, "c": 23.357}, "sites": [["Sc", "6c", 0, 0, 0.1198], ["Sc", "6c", 0, 0, 0.3705], ["Pt", "3a", 0, 0, 0], ["Ag", "3b", 0, 0, 0.5], ["Au", "6c", 0, 0, 0.2422]], "relaxed_in": "r²SCAN", "starting_structure": "a calculated one from the Alexandria database"}, "values": {"sites": {"Sc1": {"Vzz_1e21_V_per_m2": -0.66, "asymmetry": 0.0, "isotope": "45Sc", "quadrupole_coupling_size_MHz": 3.53, "highest_NQR_line_MHz": 0.756}, "Sc2": {"Vzz_1e21_V_per_m2": 0.71, "asymmetry": 0.0, "isotope": "45Sc", "quadrupole_coupling_size_MHz": 3.76, "highest_NQR_line_MHz": 0.806}, "Pt": {"Vzz_1e21_V_per_m2": 6.46, "asymmetry": 0.0}, "Ag": {"Vzz_1e21_V_per_m2": -2.62, "asymmetry": 0.0}, "Au": {"Vzz_1e21_V_per_m2": 2.61, "asymmetry": 0.0, "Vzz_axis": "along c (towards a neighbouring Sc)", "isotope": "197Au", "quadrupole_coupling_size_MHz": 34.6, "highest_NQR_line_MHz": 17.3}}}, "ground_state": {"method": "r²SCAN", "program": "dft", "energy_above_hull_meV_per_atom": 5, "magnetic_order": "none"}, "notes_on_the_results": {"notes": ["At Au, a coarser mesh of k-points changes the gradient by 6%.", "By Löwdin's projections in the DFT code, Au's d orbitals hold 9.59 electrons, and dxy + dx²−y² − (dxz + dyz)/2 − dz² is −0.01, with z along the axis of Vzz. These counts move charge from anions to cations, so they compare only between sites with like neighbours, and to about 0.03 electron. A positive imbalance makes Vzz more positive, but uneven p orbitals, which aren't counted, often outweigh it.", "The gradient at Pt is what is left of large parts that cancel.", "The gradient at Au is less sure than the known error says. Those of linear gold(I) were 11 to 38% too small, and those of square-planar gold(III) up to 1.9 mm/s off, most of all where the measured one is near zero.", "At Sc1, Sc2, Pt and Ag, a coarser mesh of k-points may change the gradient by up to a quarter, or by 0.04 × 10²¹ V/m² where it is small."]}, "run_times": {"this_property": ["r²SCAN single point with electric field gradients (8 atoms, 2,916 k-points): 57 s on 4 vCPUs (Intel Xeon).", "r²SCAN single point with electric field gradients on a coarser k-mesh as a check (8 atoms, 1,323 k-points): 72 s on 4 vCPUs (Intel Xeon).", "r²SCAN single point (8 atoms, 784 k-points): 25 s on 4 vCPUs (AMD EPYC).", "Together these used 10 vCPU-minutes."]}}